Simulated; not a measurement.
{"formula": "SrCaZnAsP", "space_group": "Cmc2_1", "property": "electric field gradients and quadrupole couplings", "method": {"name": "r²SCAN", "program": "dft", "known_error": "In our tests on 74 crystals, 83 quadrupole couplings of various elements lay typically 10% from the measured ones, and within 25% four times in five, though small ones can be far off."}, "notes": ["The gradients are for atoms at rest. Vzz is the tensor's principal value of largest size. A coupling is the size of eQVzz/h, for the isotope's tabulated quadrupole moment Q (Stone, IAEA, INDC(NDS)-0833, 2021).", "The remaining notes are on the crystal's structure and ground state.", "The gap in r²SCAN is typically 20 to 30% too narrow, by our tests."], "values": {"sites": {"Sr": {"Vzz_1e21_V_per_m2": 3.91, "asymmetry": 0.5, "isotope": "87Sr", "quadrupole_coupling_size_MHz": 28.9, "highest_NQR_line_MHz": 4.71}, "Ca": {"Vzz_1e21_V_per_m2": 1.51, "asymmetry": 0.35, "isotope": "43Ca", "quadrupole_coupling_size_MHz": 1.49, "highest_NQR_line_MHz": 0.315}, "Zn": {"Vzz_1e21_V_per_m2": 2.54, "asymmetry": 0.59, "isotope": "67Zn", "quadrupole_coupling_size_MHz": 7.48, "highest_NQR_line_MHz": 2.12}, "As": {"Vzz_1e21_V_per_m2": -10.8, "asymmetry": 0.39, "Vzz_axis": "at 84° to its shortest bond (to Zn)", "isotope": "75As", "quadrupole_coupling_size_MHz": 80.9, "highest_NQR_line_MHz": 41.5}, "P": {"Vzz_1e21_V_per_m2": 5.16, "asymmetry": 0.64}}}, "structure": {"cell": {"a": 4.223, "b": 16.565, "c": 6.88}, "sites": [["Sr", "4a", 0, 0.1988, 0], ["Ca", "4a", 0, 0.0244, 0.2975], ["Zn", "4a", 0, 0.4095, 0.1443], ["As", "4a", 0, 0.1642, 0.5471], ["P", "4a", 0, 0.443, 0.5058]], "relaxed_in": "r²SCAN", "starting_structure": "a calculated one from the Open Quantum Materials Database"}, "ground_state": {"method": "r²SCAN", "program": "dft", "energy_above_hull_meV_per_atom": 0, "magnetic_order": "none"}, "notes_on_the_results": {"notes": ["By Löwdin's projections, As's p orbital along the axis of Vzz holds 1.50 electrons, and the two across it 1.41 each on average. These counts move charge from anions to cations, so they compare only between sites with like neighbours, and to about 0.03 electron. In our tests an imbalance of under 0.2 electron followed the gradient poorly."]}, "run_times": {"this_property": ["r²SCAN single point with electric field gradients (10 atoms, 162 k-points): 21 s on 4 vCPUs (AMD EPYC).", "r²SCAN single point (10 atoms, 162 k-points): 29 s on 4 vCPUs (AMD EPYC).", "Together these used 3.3 vCPU-minutes."]}}